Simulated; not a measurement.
{"formula": "SrCuSF", "space_group": "P4/nmm", "property": "point defect", "of": {"defect": "S on F's site"}, "method": {"name": "HSE06 supercell at one k-point, with the atoms held where r²SCAN left them after a search in PBEsol, and corrected for its size", "program": "VASP 6.6.1, with our DFT code for the band gap and the permittivities, and pydefect 0.10.1 for the correction", "known_error": "This sort of defect wasn't checked systematically, but donors' levels deeper than 0.1 eV were 0.3 eV from measured ones on average, and anion vacancies' 0.5 eV; it binds localised holes less deeply than our study in r²SCAN, by up to 2 eV in the widest gaps."}, "notes": ["Charges from +1 to −1 were calculated, in a supercell of 64 atoms whose images lie 11.1 Å apart. There, at one mean-value k-point, away from Γ, VASP relaxed seven defect structures with PBEsol, and then, with r²SCAN, the best at each charge that the defect held. A relaxation stops, often at its first step in the second functional, once it is predicted to gain under 4 meV more in the first or 8 meV in the second, and that gain is counted. One that runs out of steps may have up to 50 meV left. The size correction (after Kumagai and Oba) uses a static permittivity of 10.9 to 13.3 by axis.", "Only the nearest neighbours are listed, so longer bonds may be left out.", "The remaining notes are on the crystal's structure and ground state.", "r²SCAN puts Cu's and Ag's filled d levels too high, so such a compound's gap is typically 0.6 to 1.1 eV too narrow, and can close."], "caution": "Some of these results are doubtful; see the notes after them.", "structure": {"origin_choice": 2, "cell": {"a": 3.935, "c": 8.664}, "sites": [["Sr", "2c", 0.25, 0.25, 0.3308], ["Cu", "2a", 0.75, 0.25, 0], ["S", "2c", 0.25, 0.25, 0.8396], ["F", "2b", 0.75, 0.25, 0.5]], "relaxed_in": "r²SCAN", "starting_structure": "a calculated one from the Materials Project"}, "values": {"host_band_gap_eV": 2.87, "stable_charges": [0, -1], "further_charges_may_be_stable": true, "transition_levels": [{"charges": "0/-1", "above_valence_band_eV": null, "below_conduction_band_eV": null}]}, "ground_state": {"method": "r²SCAN", "program": "our DFT code", "energy_above_hull_meV_per_atom": 0, "magnetic_order": "none"}, "notes_on_the_results": {"notes": ["VASP then ran HSE06 on two of the defect's structures and on the perfect cell, with the atoms held. Those are the states that were stable in r²SCAN or might become so, and the hybrid hasn't tested any other charge. The valence-band top is the perfect cell's highest level, moved by r²SCAN's step from its k-point to the true top, and the gap of 2.9 eV is HSE06's by our DFT code.", "As the Fermi level rises through the gap, the defect's charge goes from 0 to −1. (0/−1) isn't settled: at a charge of 0, the study in r²SCAN, with self-interaction taken out, traps its hole, and the hybrid binds it less than that study does, and by under 0.6 eV if at all, on a structure from that study. It isn't known whether the defect can turn positive.", "Counting from the valence-band top, the study from r²SCAN's energies, in the same gap, has (0/−1) at 0.31 eV. That study's energy at a charge of 0 isn't plain r²SCAN's, whose self-interaction tends to spread a carrier. The trapped hole's energy is taken from its orbital, as calculated in the same structure without that carrier.", "At a charge of −1, it has 4 Sr at 2.62 Å and 4 F at 2.94 Å, where F had 4 Sr at 2.45 Å and 4 F at 2.78 Å.", "With self-interaction taken out, the study in r²SCAN traps a hole 0.31 eV from the valence-band top, at a charge of 0. Methods can differ by half an eV or more on such a carrier, even on one structure.", "These further numbers aren't settled. A state at a charge of 0 isn't counted, since a carrier is bound less than in r²SCAN with its self-interaction taken out. If it is counted, then by HSE06's own states, at 0 and −1, (0/−1) lies 0.02 eV above the valence-band top.", "No starting structure put a second hole into the first one's distortion, so a state with two may lie lower than any here, which would deepen its level or add one.", "HSE06 often makes so wide a gap too narrow, by a few tenths of an eV or, in the widest, by over 2 eV, so levels may lie further from one edge or both than is given, and one just inside the true gap may be missed."]}, "run_times": {"this_property": ["Our DFT code, r²SCAN single point (8 atoms, 64 k-points): 7 s on 4 vCPUs (AMD EPYC).", "Our DFT code, HSE06 single point (8 atoms, 64 k-points): 14 s on 16 vCPUs (AMD EPYC).", "Our DFT code, r²SCAN single point with band energies (8 atoms, 128 k-points, bands at 4 k-points): 9 s on 4 vCPUs (AMD EPYC).", "Our DFT code, r²SCAN DFPT Γ-point phonons, permittivity and Born charges with their ground state (8 atoms, 100 k-points, further k-points of its own for the field's response): 30 s on 16 vCPUs (AMD EPYC).", "pydefect, finite-size charge corrections, 10 runs: 2 to 3 s each on 4 vCPUs, summing to 22 s.", "Its runs, timed or not, include those on the perfect crystal, and the semilocal search for the defect's structures."]}}